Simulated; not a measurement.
{"property": "adsorption energy", "adsorbate": "CCTBA", "adsorbate_name": "dicobalt hexacarbonyl tert-butylacetylene", "adsorbate_formula": "C12H10Co2O6", "surface": "bare CoSi₂(111), ending in a Si–Co–Si trilayer", "series": ["Adsorption of CCTBA on bare silicides and aluminides, changing the compound"], "definition": "The energy of the slab with one adsorbate, less those of the relaxed clean slab and the free adsorbate, so that a negative one means binding. It has no zero-point, thermal or spin–orbit term.", "method": "Plane-wave PAW DFT, with a dipole correction and Gaussian smearing of 0.2 eV, extrapolated to none. r²SCAN+rVV10 relaxed the slabs at a cutoff of 570 eV with a shifted 3×3 mesh. rev-vdW-DF2 and vdW-DF2 each relaxed the lowest structure and its references again, with no search of its own (so a looser form may be lower in it) and with the slab scaled to its own lattice, at 510 eV (570 for vdW-DF2). The free adsorbate is in a box, at Γ with 0.01 eV of smearing, relaxed from a conformer that the learned potential OrbMol chose. The DFT code's cutoffs are the middle of a smooth edge, and its single points have its search for lower electronic states. The slab's runs have no spin, and that with the adsorbate was tested for a magnetic state.", "slab": "The slab was cut from the bulk crystal, with 3 Si–Co–Si trilayers. The lowest is held at the bulk's places. Its cell has 54 Si and 27 Co, and one adsorbate on one side, which is 0.91 per nm².", "search": "The learned potential PET-MAD with D3 and another learned potential proposed poses from 240 starts and 64 further moves. DFT took a few steps in 14 trials, and went on to relax 4. The search was for the whole molecule, and didn't look for its reactions, whose products may lie much lower. A further search with PET-MAD, from 80 more starts, let the molecule's ligands slip on its metal, and DFT's trials include its best whole poses. Starts were put in contact, so a barrier may lie between the gas and a structure here.", "known_errors": "This sort of face wasn't checked against measurements. On others r²SCAN+rVV10 mostly bound small adsorbates too strongly, with mean errors of 23% for atoms, radicals and CO on bare metals, 31% for other molecules there and 41% on bare conducting compounds. Against the RPA on its own structures, on Cu, Ru, Mo and TiN, r²SCAN+rVV10 bound molecules more strongly by 0.42 eV on average (44%, in 38 cases), and atoms and radicals by 0.45 eV (12%, in 17). rev-vdW-DF2 did so by 21% and 13%. In 70 random cases, two searches that were at least as thorough as this one differed by over 0.05 eV in five (by up to 1.2 eV, or about 50%), and in a sixth only one of them found a minimum with the molecule whole. So a lower structure is missed in a few per cent or more. In 25 cases, 1.3 to 2 times the area moved the energy by 0.02 eV on average (1%), and 0.19 at most. On ten metallic faces two more held layers moved CO's and O's energies by 0.06 eV on average (2%), and by 0.13 at most.", "adsorption_energy_eV": {"r²SCAN+rVV10": -0.94, "rev-vdW-DF2": -0.86, "vdW-DF2": -0.83}, "agreement": "The 3 functionals agree on the sign. They span 0.11 eV, or 12% of r²SCAN+rVV10's value.", "log10_of_the_desorption_rate_per_s": {"about": "Only an estimate, which takes the binding energy for the barrier. Its prefactor of 1e16 per second is assumed, and could be off by two or three powers of ten. Each 0.1 eV of error in the energy is about another, and r²SCAN+rVV10 mostly binds too strongly, so the true rate is probably higher, and may lie outside the range. A reaction may come first.", "150 °C": {"r²SCAN+rVV10": 5, "range_over_the_functionals": [5, 6]}, "300 °C": {"r²SCAN+rVV10": 8, "range_over_the_functionals": [8, 9]}}, "in_r²SCAN+rVV10": {"geometry": {"about": "A bond here is a distance within 0.4 Å of the sum of two covalent radii, or 0.3 Å with H.", "binding": "No atom of it is within bonding distance of the surface, and it has no ordinary hydrogen bond.", "pair_that_comes_nearest_to_a_bond_ang": {"adsorbate H to surface Si": 2.77}, "height_of_its_lowest_C_over_the_outermost_Si_ang": 2.85, "its_most_changed_bonds_free_and_adsorbed_ang": {"Co–C": [[1.965, 1.976], [1.966, 1.976], [1.944, 1.938], [1.749, 1.753]], "Co–Co": [[2.445, 2.455]]}, "largest_move_in_the_slab_but_for_H_ang": {"Si": 0.04}, "shortest_distance_to_its_periodic_images_ang": 3.65}, "parts_of_the_energy_eV": {"straining_the_slab": 0.01, "straining_the_adsorbate": 0.01, "between_its_periodic_images_without_the_slab": -0.05, "joining_the_two_in_those_shapes": -0.91}, "rVV10's_term_within_the_whole_eV": -0.75, "bader_charges_e": {"net_on_the_adsorbate's_atoms": -0.08}, "dipole_of_the_free_adsorbate_debye": 2.81, "work_function_clean_and_covered_eV": [5.33, 5.35], "other_relaxed_structures": [{"binding": "No atom of it is within bonding distance of the surface, and it has no ordinary hydrogen bond.", "energy_from_the_same_zero_eV": -0.91}, {"binding": "1 of its C is bonded to 1 Co of the surface; 1 of its O is bonded to 1 Si of the surface; 1 of its Co is bonded to 1 Si of the surface.", "closest_bonds": ["adsorbate C (which had bonds to 1 Co and 1 O) to surface Co, 1.85 Å", "adsorbate O (which had bonds to 1 C) to surface Si, 1.76 Å"], "energy_from_the_same_zero_eV": -0.86}], "structure": {"about": "In Å, from the slab's nearest atom, with z along the outward normal.", "cell_ang": [[11.259, 0.0, 0.0], [-5.629, 9.75, 0.0], [0.0, 0.0, 32.0]], "adsorbate": ["C -0.06 1.46 3.85", "C -0.01 0.04 4.43", "C 1.20 -0.70 3.85", "C 0.10 0.11 5.95", "C -1.25 -0.68 4.00", "C -1.89 -1.06 2.88", "Co -3.20 -0.39 4.14", "C -3.40 -0.16 5.90", "O -3.52 -0.01 7.03", "C -4.77 -1.01 3.56", "O -5.79 -1.40 3.21", "C -3.37 1.26 3.58", "O -3.51 2.33 3.21", "Co -1.97 -2.52 4.16", "C -0.61 -3.48 3.61", "O 0.25 -4.14 3.25", "C -1.88 -2.78 5.92", "O -1.82 -2.95 7.05", "C -3.28 -3.58 3.58", "O -4.12 -4.27 3.22", "H 0.88 1.98 4.07", "H -0.87 2.04 4.30", "H -0.20 1.45 2.77", "H 1.12 -0.81 2.77", "H 2.11 -0.13 4.07", "H 1.31 -1.69 4.30", "H -0.75 0.64 6.39", "H 0.15 -0.89 6.39", "H 1.01 0.64 6.24", "H -1.83 -1.04 1.81"], "nearest_atoms_of_the_slab": ["Si 0.00 0.00 0.00", "Si -3.77 0.00 0.02", "Si -1.89 -3.26 0.03", "Si -1.88 -1.09 -1.42", "Co -1.88 1.08 -0.64", "Co -0.01 -2.17 -0.64", "Co -3.76 -2.17 -0.63", "Si -5.63 -3.25 0.04", "Si -1.89 3.24 0.04", "Si 1.87 -3.25 0.04", "Si -7.51 0.00 0.05", "Si 1.87 3.25 0.05"]}}, "as_the_other_functionals_relaxed_it": {"rev-vdW-DF2": {"lattice_longer_by_percent": 0.8, "distance_from_its_H_to_Si_ang": 2.78}, "vdW-DF2": {"lattice_longer_by_percent": 3.1, "distance_from_its_H_to_Si_ang": 2.98}}, "orbital_levels_from_the_vacuum_eV": {"about": "An empty level within 1.2 eV of the vacuum is left out.", "r²SCAN+rVV10": {"free_adsorbate": {"highest_filled": -6.08, "lowest_empty": -3.33}}}, "runs_below": "They are those on the slab with its adsorbate, and any that ran out of memory. The references' had like inputs, and are left out with their warnings. The first steps were stopped after six on purpose, which the DFT code can call a failure.", "run_times": ["relaxations with a learned potential, and not DFT (111 atoms): 65 s on one shared H100.", "search for poses with the learned potential PET-MAD-S 1.6.0 and D3, 2 runs (111 atoms): 1,424 to 2,444 s each on 16 vCPUs (AMD EPYC, Intel Xeon).", "r²SCAN+rVV10 first steps from several poses in the DFT code, 4 runs (111 atoms): 976 to 2,569 s each on 8 vCPUs (AMD EPYC, Intel Xeon).", "r²SCAN+rVV10 relaxation, 4 runs (111 atoms): 198 to 1,146 s each on 8 vCPUs (AMD EPYC).", "r²SCAN+rVV10 single point (111 atoms): 1,116 s on 16 vCPUs (AMD EPYC).", "r²SCAN+rVV10 single point, 2 runs (111 atoms): 473 to 523 s each on 8 vCPUs (AMD EPYC).", "rev-vdW-DF2 relaxation (111 atoms): 736 s on 8 vCPUs (AMD EPYC).", "rev-vdW-DF2 single point (111 atoms): 133 s on 8 vCPUs (AMD EPYC).", "vdW-DF2 relaxation (111 atoms): 1,082 s on 8 vCPUs (AMD EPYC).", "vdW-DF2 single point (111 atoms): 151 s on 8 vCPUs (AMD EPYC)."]}